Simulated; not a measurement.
{"material": "amorphous Si₇₀Ge₂₀Sr₁₀ oxide", "nominal_atomic_percent": {"Ge": 6.9, "O": 65.52, "Si": 24.14, "Sr": 3.45}, "how_its_cells_were_made": "The learned potential PET-MAD-S 1.6 cooled 6 melts of about 100 atoms (starting temperature 4000 to 4400 K) at 88 to 98 K/ps, with its pressure corrected to DFT's, to 45% of their starting temperature, and then to 300 K in a few ps. VASP, in r²SCAN+rVV10 without spin, then relaxed each glass's atoms and volume at 0 K. Springs kept the hot anions from pairing. So fast a quench leaves more disorder than a real glass has, and the composition may really crystallise or unmix.", "cell": "Number 4 of 6. One cell's values scatter about the glass's.", "atoms_in_the_cell": {"Ge": 7, "O": 66, "Si": 24, "Sr": 4}, "structure": {"method": "A learned potential's quench, last relaxed in r²SCAN+rVV10 by our DFT code.", "cubic_cell_side_angstrom": 11.224, "positions_angstrom": {"Ge": [[3.82, 10.2, 7.07], [1.74, 2.5, 1.91], [4.68, 4.25, 6.98], [2.89, 5.38, 2.0], [10.32, 8.51, 4.13], [2.08, 7.6, 6.77], [6.91, 11.0, 8.32]], "O": [[1.32, 5.62, 2.8], [7.98, 7.24, 9.49], [4.22, 4.46, 2.87], [3.01, 0.3, 7.98], [7.57, 3.67, 6.5], [0.15, 9.81, 4.58], [9.85, 8.64, 2.44], [6.63, 9.06, 5.43], [9.48, 1.71, 5.81], [8.7, 5.03, 10.9], [7.51, 10.93, 9.95], [1.01, 4.81, 5.23], [6.21, 10.94, 3.55], [5.82, 3.8, 8.38], [0.04, 0.07, 6.85], [1.11, 4.45, 9.4], [1.44, 1.76, 9.6], [4.72, 6.73, 9.75], [9.43, 9.46, 11.09], [2.91, 1.21, 1.77], [10.33, 6.06, 9.06], [1.57, 6.19, 7.63], [3.39, 6.94, 2.76], [7.31, 1.89, 4.56], [1.43, 10.18, 9.7], [10.84, 6.84, 4.17], [2.1, 7.18, 5.07], [2.36, 10.47, 5.83], [5.39, 10.13, 8.13], [10.96, 2.57, 7.86], [5.2, 3.11, 5.6], [3.26, 3.44, 7.5], [7.49, 10.38, 1.32], [10.46, 3.63, 3.64], [3.45, 0.47, 10.49], [4.79, 8.84, 3.62], [1.17, 7.35, 9.83], [9.39, 1.17, 3.05], [5.01, 11.07, 1.19], [6.82, 4.37, 3.99], [8.5, 3.41, 8.89], [2.26, 3.88, 1.01], [6.71, 1.66, 1.94], [7.31, 2.69, 10.79], [4.9, 5.87, 6.61], [0.73, 2.22, 5.55], [8.55, 10.78, 4.81], [9.9, 7.02, 0.33], [6.92, 1.44, 7.8], [4.74, 10.8, 5.63], [3.12, 8.63, 10.9], [5.12, 7.9, 1.02], [3.26, 6.02, 0.38], [6.01, 6.51, 2.96], [10.4, 2.97, 10.36], [0.24, 1.74, 1.52], [9.12, 8.39, 5.4], [9.36, 0.73, 0.43], [1.89, 2.92, 3.6], [6.39, 4.29, 1.47], [4.83, 2.41, 0.33], [8.08, 10.05, 7.36], [0.62, 8.85, 0.65], [3.54, 8.46, 7.3], [0.74, 8.74, 6.96], [9.13, 3.14, 1.17]], "Si": [[6.38, 0.07, 2.0], [4.03, 0.99, 0.65], [8.43, 10.7, 0.03], [5.55, 9.89, 4.55], [8.72, 1.13, 4.51], [7.23, 3.06, 8.0], [6.76, 3.26, 5.17], [1.1, 6.15, 4.33], [8.12, 9.6, 5.8], [4.12, 7.34, 11.07], [1.57, 8.76, 10.55], [4.83, 7.6, 2.59], [0.35, 2.96, 9.29], [10.87, 1.62, 6.58], [5.78, 4.91, 2.86], [2.25, 0.34, 9.43], [10.27, 8.51, 0.85], [9.13, 6.42, 10.14], [0.81, 10.09, 6.06], [0.7, 6.03, 9.0], [0.57, 3.45, 4.45], [6.36, 2.79, 0.84], [9.85, 1.75, 1.6], [8.81, 3.42, 10.57]], "Sr": [[6.1, 7.43, 8.02], [9.38, 5.24, 2.27], [3.16, 1.76, 5.64], [3.7, 4.23, 9.92]]}}, "density": {"method": "The volume that VASP's r²SCAN+rVV10 gave after the learned potential's quench.", "known_error": "It was 4% from the measured density (root mean square) in 45 oxide glasses and dense films.", "g_per_cm3": 3.04}, "thermal_conductivity": {"method": "Calculated by the harmonic theory of Allen and Feldman, in r²SCAN+rVV10 without spin, by our plane-wave PAW DFT code. That relaxed the cell's atoms again at its volume, to 0.003 eV/Å, and found its force constants by perturbation theory, at 500 eV and Γ. They were interpolated to 4×4×4 wavevectors, with the long-ranged forces of the Born charges. A mode's diffusivity sums its couplings to the others by the heat flux, and we gave that sum's delta function a Gaussian's standard deviation of 1.4 meV, which is four spacings of the lower half of the modes. The modes have Bose–Einstein statistics, and the structure is frozen at every temperature. Anharmonicity, the long free paths of sound waves, any electrons' heat and a film's interfaces are left out.", "known_error": "It usually reads low, and it failed its check on films. For about 55 bulk oxide glasses at room temperature, it gave a median 0.8 of the measured value, and 0.65 to 1.1 for eight in ten. About a quarter of those were measured as diffusivities, which we multiplied by our own heat capacities. For 19 oxide and nitride films the median was 0.8 too, but that range was 0.5 to 1.6, and it predicted the changes between one laboratory's films no better than assuming none. In–Zn and In–Ga–Zn oxides read 0.45 to 0.75, and no oxide of Hf or Zr could be checked. Other temperatures are nearly unchecked, and the cold values can be much lower still, as Si₃N₄'s was at 100 K.", "at_300_k_w_per_m_k": 0.751, "along_x_y_and_z_at_300_k_w_per_m_k": [0.722, 0.78, 0.75], "by_temperature_w_per_m_k": {"100 K": 0.4, "150 K": 0.539, "200 K": 0.633, "250 K": 0.7, "300 K": 0.751, "400 K": 0.821, "500 K": 0.865, "600 K": 0.895}}, "dielectric_response": {"method": "Perturbation theory in r²SCAN+rVV10 by our DFT code, on a shifted 2×2×2 mesh, with the ions' part from the harmonic modes at Γ. One soft mode can dominate that part in a cell.", "known_error": "These weren't themselves checked against measurements. In 356 oxide cells both constants were a median 2% above those of a method in VASP, whose static constant erred by about 25% against measured oxides. That one was 1.6 to 1.8 times too high for five of nine films with much La or Zr, and only 0.4 to 0.6 of the four highest measured constants, those of Nb₂O₅, SrTa₂O₆, LaLuO₃ and a bismuth borate.", "electronic_dielectric_constant": 2.48, "static_dielectric_constant": 5.95, "mean_born_charges_e": {"Ge": 3.27, "O": -1.69, "Si": 3.28, "Sr": 2.44}}, "run_times": ["r²SCAN+rVV10 relaxation, perturbation theory with a field and Allen–Feldman sums in our DFT code (101 atoms): 479 s on 16 vCPUs (AMD EPYC)."]}